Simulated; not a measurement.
{"material": "amorphous Ge₄₅Sb₁₇Se₂₈Te₁₀", "nominal_atomic_percent": {"Ge": 45.0, "Sb": 17.0, "Se": 28.0, "Te": 10.0}, "how_its_cells_were_made": "A learned potential (a NEP) cooled 6 melts of about 100 atoms (starting temperature 1200 K) at 0.7 K/ps, under 0.3 GPa, and another, PET-MAD, annealed them. VASP, in r²SCAN+rVV10 without spin, then relaxed each glass's atoms and volume at 0 K. The melts were cooled under a load, which was chosen to bring six trial glasses near their measured densities. So fast a quench leaves more disorder than a real glass has, and the composition may really crystallise or unmix.", "cell": "Number 4 of 6. One cell's values scatter about the glass's.", "atoms_in_the_cell": {"Ge": 46, "Sb": 18, "Se": 29, "Te": 10}, "structure": {"method": "A learned potential's quench, last relaxed in r²SCAN+rVV10 by our DFT code.", "cubic_cell_side_angstrom": 14.279, "positions_angstrom": {"Ge": [[1.41, 13.26, 4.5], [4.09, 11.67, 7.11], [12.72, 5.93, 10.93], [5.93, 3.81, 0.05], [0.22, 8.56, 13.88], [11.08, 8.23, 8.29], [7.46, 3.73, 9.53], [13.38, 6.96, 1.17], [11.64, 3.23, 1.89], [12.48, 9.24, 10.08], [7.32, 12.19, 4.95], [6.78, 14.19, 3.45], [6.2, 6.39, 1.58], [13.7, 4.55, 1.22], [2.82, 2.66, 8.92], [10.11, 10.12, 6.73], [2.59, 9.96, 10.62], [5.41, 10.18, 2.59], [1.05, 1.41, 3.76], [1.67, 2.21, 11.04], [0.44, 11.65, 7.9], [12.85, 11.59, 9.5], [1.46, 4.15, 12.5], [12.36, 13.21, 11.39], [11.85, 6.44, 6.75], [6.52, 12.34, 7.26], [4.1, 6.25, 9.83], [11.11, 13.98, 4.52], [9.54, 4.65, 1.03], [7.77, 14.15, 8.53], [12.75, 10.29, 13.9], [3.81, 4.7, 7.98], [6.46, 3.86, 3.91], [2.63, 8.8, 0.46], [10.35, 13.76, 1.03], [6.15, 4.11, 7.55], [3.77, 13.66, 10.34], [9.78, 2.69, 13.18], [3.13, 9.65, 3.51], [12.13, 1.8, 9.0], [13.48, 3.11, 7.25], [2.45, 6.22, 11.63], [9.2, 12.35, 9.44], [9.58, 4.69, 8.84], [2.56, 11.93, 9.07], [9.74, 11.77, 4.68]], "Sb": [[12.92, 2.5, 4.62], [0.22, 4.82, 3.84], [13.95, 7.7, 3.75], [3.22, 2.48, 5.05], [4.73, 8.8, 9.48], [9.71, 12.45, 12.05], [10.79, 9.58, 12.13], [5.42, 6.24, 4.65], [3.56, 9.22, 6.14], [7.13, 1.34, 10.73], [10.39, 6.73, 12.31], [6.53, 2.03, 5.87], [6.01, 10.94, 12.85], [1.99, 4.04, 0.86], [2.82, 5.38, 5.59], [12.16, 10.6, 2.33], [6.25, 5.47, 11.17], [0.56, 8.15, 11.21]], "Se": [[3.6, 13.39, 5.49], [9.57, 10.75, 2.5], [13.91, 12.96, 6.08], [13.37, 4.37, 12.7], [2.88, 0.52, 12.22], [11.32, 3.88, 10.25], [5.92, 12.59, 10.75], [6.59, 8.81, 1.03], [11.09, 12.19, 7.87], [9.29, 7.03, 9.44], [14.0, 5.52, 7.39], [6.51, 9.92, 4.71], [7.72, 5.74, 13.89], [13.85, 1.07, 10.65], [13.85, 12.23, 13.05], [6.82, 6.31, 6.82], [6.42, 8.79, 11.44], [12.47, 13.2, 2.38], [9.71, 0.92, 11.25], [4.83, 3.52, 12.1], [11.43, 7.39, 4.64], [2.52, 7.45, 2.74], [3.71, 6.94, 13.53], [9.36, 0.67, 3.01], [1.31, 1.85, 7.23], [10.31, 4.63, 6.59], [4.56, 1.03, 8.75], [11.65, 1.5, 0.1], [8.3, 5.21, 3.12]], "Te": [[4.79, 2.4, 2.47], [3.17, 11.13, 12.9], [7.89, 10.28, 8.35], [9.14, 1.22, 6.73], [0.84, 9.16, 7.15], [5.59, 12.6, 1.63], [1.4, 11.42, 2.59], [10.75, 7.15, 0.92], [1.39, 1.27, 1.19], [7.61, 1.7, 0.12]]}}, "density": {"method": "The volume that VASP's r²SCAN+rVV10 gave after the learned potential's quench.", "known_error": "It was about 4% under the measured density in 32 chalcogenide glasses and films.", "g_per_cm3": 5.19}, "thermal_conductivity": {"method": "Calculated by the harmonic theory of Allen and Feldman, in r²SCAN+rVV10 without spin, by our plane-wave PAW DFT code. That relaxed the cell's atoms again at its volume, to 0.003 eV/Å, and found its force constants by perturbation theory, at 300 eV and Γ. They were interpolated to 4×4×4 wavevectors. The long-ranged forces of the Born charges are left out in this cell, where the filled and empty levels at that k-point, which may be a defect's, lie within 0.5 eV, and the levels there are smeared by 0.05 eV. A mode's diffusivity sums its couplings to the others by the heat flux, and we gave that sum's delta function a Gaussian's standard deviation of 0.38 meV, which is four spacings of the lower half of the modes. The modes have Bose–Einstein statistics, and the structure is frozen at every temperature. Anharmonicity, the long free paths of sound waves, any electrons' heat and a film's interfaces are left out.", "known_error": "It usually reads low, and it failed its check on changes. For about 35 chalcogenide glasses and films at room temperature, it gave a median of about 0.75 of the measured value, and 0.6 to 1.15 for eight in ten. Most bulk selenides read about 0.7, as did Ge₂Sb₂Te₅, the best-measured film, while one laboratory's films and two Te-rich glasses mostly read high. It followed the changes among bulk Ge–Ga–Se glasses, but among like tellurides it did worse than assuming none. Other temperatures are unchecked, and many such glasses soften or crystallise below 600 K.", "at_300_k_w_per_m_k": 0.179, "along_x_y_and_z_at_300_k_w_per_m_k": [0.178, 0.182, 0.177], "by_temperature_w_per_m_k": {"100 K": 0.162, "150 K": 0.172, "200 K": 0.176, "250 K": 0.178, "300 K": 0.179, "400 K": 0.18, "500 K": 0.18, "600 K": 0.181}}, "run_times": ["r²SCAN+rVV10 relaxation, perturbation theory and Allen–Feldman sums in our DFT code (103 atoms): 1,018 s on 16 vCPUs (AMD EPYC)."]}